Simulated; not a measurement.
{"material": "amorphous As₃₁Ge₁₇Se₂₉Te₂₃", "nominal_atomic_percent": {"As": 31.0, "Ge": 17.0, "Se": 29.0, "Te": 23.0}, "how_its_cells_were_made": "A learned potential (a NEP) cooled 6 melts of about 100 atoms (starting temperature 1200 K) at 0.7 K/ps, under 0.3 GPa, and another, PET-MAD, annealed them. VASP, in r²SCAN+rVV10 without spin, then relaxed each glass's atoms and volume at 0 K. The melts were cooled under a load, which was chosen to bring six trial glasses near their measured densities. So fast a quench leaves more disorder than a real glass has, and the composition may really crystallise or unmix.", "cell": "Number 5 of 6. One cell's values scatter about the glass's.", "atoms_in_the_cell": {"As": 30, "Ge": 17, "Se": 28, "Te": 22}, "structure": {"method": "A learned potential's quench, last relaxed in r²SCAN+rVV10 by our DFT code.", "cubic_cell_side_angstrom": 14.303, "positions_angstrom": {"As": [[4.39, 0.84, 13.15], [0.09, 0.13, 5.53], [3.95, 7.19, 7.4], [8.47, 8.52, 2.09], [1.52, 9.89, 3.38], [13.27, 2.84, 7.14], [1.31, 3.52, 6.66], [0.37, 4.94, 4.83], [12.92, 6.92, 2.25], [7.81, 9.87, 8.34], [12.46, 4.94, 6.01], [3.25, 9.38, 5.1], [5.01, 12.97, 7.82], [12.52, 6.52, 14.14], [12.56, 14.14, 0.76], [10.39, 8.86, 0.6], [3.96, 6.8, 13.11], [4.5, 9.55, 0.51], [11.4, 3.59, 4.16], [4.73, 11.49, 2.04], [0.48, 2.61, 12.92], [9.17, 1.88, 1.38], [2.48, 13.63, 5.48], [5.95, 13.48, 10.11], [6.59, 4.26, 9.49], [10.56, 11.77, 6.39], [0.29, 10.9, 5.33], [13.04, 3.5, 9.54], [7.91, 14.2, 8.71], [0.36, 11.53, 8.97]], "Ge": [[0.23, 8.36, 12.33], [9.26, 6.96, 9.01], [6.92, 9.07, 0.11], [12.45, 10.45, 9.54], [7.3, 0.87, 12.29], [4.91, 3.18, 13.65], [7.75, 2.59, 6.3], [1.93, 10.88, 12.16], [9.77, 11.2, 0.54], [3.65, 7.2, 4.01], [8.92, 3.44, 9.56], [10.97, 5.39, 2.43], [3.98, 6.05, 1.14], [11.58, 9.71, 7.32], [1.34, 5.5, 8.12], [7.52, 1.63, 3.26], [9.15, 11.99, 8.43]], "Se": [[7.25, 6.13, 8.04], [8.68, 6.1, 2.42], [9.77, 3.31, 7.35], [8.95, 8.94, 10.25], [4.24, 5.55, 5.61], [7.98, 10.92, 13.23], [0.8, 12.68, 11.06], [11.07, 0.77, 2.44], [1.85, 8.98, 10.69], [0.73, 9.98, 14.0], [2.02, 6.49, 2.4], [7.24, 3.75, 4.31], [13.13, 9.0, 5.64], [11.49, 12.42, 13.71], [1.58, 7.63, 7.05], [4.05, 10.83, 8.47], [5.49, 7.36, 2.48], [11.57, 4.36, 0.3], [5.84, 2.82, 7.72], [13.7, 5.81, 9.41], [4.46, 3.79, 1.57], [10.77, 12.09, 10.18], [2.39, 11.94, 2.46], [3.47, 5.64, 9.21], [10.38, 7.61, 7.0], [0.46, 6.16, 13.25], [12.12, 9.16, 2.23], [3.6, 4.59, 12.24]], "Te": [[6.59, 7.01, 12.82], [9.17, 10.2, 4.8], [3.51, 1.53, 4.37], [8.05, 14.09, 0.31], [12.09, 8.74, 11.5], [5.24, 0.53, 2.42], [4.3, 11.5, 12.97], [5.86, 10.05, 10.05], [8.6, 12.05, 2.79], [13.42, 13.63, 7.9], [9.5, 1.05, 10.56], [13.79, 3.01, 3.23], [13.28, 12.66, 3.92], [10.23, 5.33, 10.79], [12.53, 1.19, 12.81], [0.97, 2.35, 10.32], [1.87, 0.55, 13.8], [5.42, 10.56, 4.39], [2.8, 0.03, 7.99], [8.23, 0.23, 5.35], [7.44, 3.42, 13.08], [4.49, 1.38, 10.54]]}}, "density": {"method": "The volume that VASP's r²SCAN+rVV10 gave after the learned potential's quench.", "known_error": "It was about 4% under the measured density in 32 chalcogenide glasses and films.", "g_per_cm3": 4.82}, "thermal_conductivity": {"method": "Calculated by the harmonic theory of Allen and Feldman, in r²SCAN+rVV10 without spin, by our plane-wave PAW DFT code. That relaxed the cell's atoms again at its volume, to 0.003 eV/Å, and found its force constants by perturbation theory, at 300 eV and Γ. They were interpolated to 4×4×4 wavevectors, with the long-ranged forces of the Born charges. A mode's diffusivity sums its couplings to the others by the heat flux, and we gave that sum's delta function a Gaussian's standard deviation of 0.38 meV, which is four spacings of the lower half of the modes. The modes have Bose–Einstein statistics, and the structure is frozen at every temperature. Anharmonicity, the long free paths of sound waves, any electrons' heat and a film's interfaces are left out.", "known_error": "It usually reads low, and it failed its check on changes. For about 35 chalcogenide glasses and films at room temperature, it gave a median of about 0.75 of the measured value, and 0.6 to 1.15 for eight in ten. Most bulk selenides read about 0.7, as did Ge₂Sb₂Te₅, the best-measured film, while one laboratory's films and two Te-rich glasses mostly read high. It followed the changes among bulk Ge–Ga–Se glasses, but among like tellurides it did worse than assuming none. Other temperatures are unchecked, and many such glasses soften or crystallise below 600 K.", "at_300_k_w_per_m_k": 0.137, "along_x_y_and_z_at_300_k_w_per_m_k": [0.132, 0.137, 0.144], "by_temperature_w_per_m_k": {"100 K": 0.126, "150 K": 0.133, "200 K": 0.135, "250 K": 0.137, "300 K": 0.137, "400 K": 0.138, "500 K": 0.139, "600 K": 0.139}}, "dielectric_response": {"method": "Perturbation theory in r²SCAN+rVV10 by our DFT code, on one shifted k-point, with the ions' part from the harmonic modes at Γ. One soft mode can dominate that part in a cell.", "known_error": "These weren't checked against measurements, and defect levels in a quenched cell's gap can inflate them. In 99 chalcogenide cells the electronic constant was a median 6% above that of a method in VASP, and the static one 9%.", "electronic_dielectric_constant": 10.3, "static_dielectric_constant": 13.3, "mean_born_charges_e": {"As": 0.68, "Ge": 2.18, "Se": -1.41, "Te": -0.82}}, "run_times": ["r²SCAN+rVV10 relaxation, perturbation theory with a field and Allen–Feldman sums in our DFT code (97 atoms): 1,102 s on 16 vCPUs (AMD EPYC)."]}